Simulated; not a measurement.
{"formula": "K3CeAc2Se6", "space_group": "C2/m", "property": "effective masses", "method": {"name": "r²SCAN+rVV10 without spin–orbit coupling or phonons, as the bare bands' conductivity masses, averaged over each edge's carriers at 300 K", "program": "The DFT code and BoltzTraP2 26.3.1"}, "notes": ["A carrier's mass is the harmonic mean over directions.", "The distance to the next band is the least at one k-point, among the states within 0.1 eV of the edge.", "A density-of-states mass is that of one band with both spins which would hold as many carriers.", "Spin–orbit coupling on its heavy atoms can change the masses markedly.", "The moments are held in their order, which a real crystal may have lost at 300 K. Another order, even of nearly the same energy, can halve or double a heavy mass.", "Values are capped at 50 mₑ. A heavier mass is only rough, and the interpolation's noise can make it far too light.", "Coordinates of k are in the reciprocal axes of the conventional cell.", "The remaining notes are on the crystal's structure and ground state.", "r²SCAN leaves the 4f electron of trivalent Ce at the Fermi level, which can make an insulator a metal. A partly filled 4f shell has several states in r²SCAN, and a calculation can end in one that is up to 0.1 eV per atom above the lowest.", "r²SCAN+rVV10 can choose the wrong magnetic order, or give one to a crystal that really has none."], "caution": "Some of these results are doubtful; see the notes after them.", "values": {"electron_mass_mₑ": 23, "electron_masses_by_direction_mₑ": {"along a": 16, "along b": 16, "normal to the ab plane": "over 50"}, "electron_density_of_states_mass_mₑ": 14, "effective_density_of_conduction_states_at_300_K_per_cm3": 1.3e+21, "conduction_bottom_at": "zone-boundary point k = (0, 1, 0.5)", "distance_to_the_next_conduction_band_of_its_spin_eV": 0.0, "distance_to_the_conduction_bottom_of_the_other_spin_eV": 0.18, "hole_mass_mₑ": "over 50", "hole_masses_by_direction_mₑ": {"at 11° from [10−1]": "over 50", "along b": "over 50", "at 12° from [101]": "over 50"}, "hole_density_of_states_mass_mₑ": 19, "effective_density_of_valence_states_at_300_K_per_cm3": 2.1e+21, "valence_top_at": "Γ", "distance_to_the_next_valence_band_of_its_spin_eV": 1.55, "distance_to_the_valence_top_of_the_other_spin_eV": 1.52}, "structure": {"cell": {"a": 7.779, "b": 13.476, "c": 7.991, "beta": 108.99}, "sites": [["K", "2a", 0, 0, 0], ["K", "4g", 0, 0.3326, 0], ["Ce", "2d", 0, 0.5, 0.5], ["Ac", "4h", 0, 0.1666, 0.5], ["Se", "4i", 0.2498, 0, 0.7189], ["Se", "8j", 0.2352, 0.3381, 0.7197]], "relaxed_in": "r²SCAN+rVV10", "starting_structure": "a calculated one from the Alexandria database"}, "ground_state": {"method": "r²SCAN+rVV10", "program": "dft", "energy_above_hull_meV_per_atom": 3, "magnetic_order": "ferromagnetic", "kind_of_order_is_decided_in_this_method": false}, "notes_on_the_results": {"notes": ["Electrons, whose edge lies at the zone-boundary point k = (0, 1, 0.5): 15.9 mₑ along a, 16.4 along b and 140 normal to the ab plane, with a harmonic mean of 22.9. Their density-of-states mass, that of one band with both spins which would hold as many carriers as all their valleys do, is 13.9 mₑ. At the edge's own wavevector, the next band of its spin lies 0.06 eV higher. Among the states within 0.1 eV of the edge, that vertical distance falls to zero. The other spin's edge lies about 0.18 eV higher.", "The valence band comes within 0.02 eV of its top at the zone-boundary point k = (0, 1, 0.5) too.", "Holes, whose edge lies at Γ: 1900 mₑ at 11° from [10−1], 3100 along b and 3700 at 12° from [101], with a harmonic mean of 2700. Their band comes within 0.02 eV of that edge at the zone-boundary point k = (0, 1, 0.5), where the gap counts as direct. Their density-of-states mass, that of one band with both spins which would hold as many carriers as all their valleys do, is 19.3 mₑ. At the edge's own wavevector, the next band of its spin lies 1.55 eV lower. Among the states within 0.1 eV of the edge, that vertical distance is no smaller. The other spin's edge lies about 1.52 eV lower.", "HSE06 puts the conduction bottom at zone-boundary point k = (0, 1, 0), so the electrons' masses may differ from these.", "HSE06 puts the valence top in the other spin, so the holes' masses may differ from these.", "The gap of these bands, 1.08 eV, is well under HSE06's, 3.16, so their edges may be other states than the real ones, or have other shapes.", "The conduction band may be cerium's 4f, which r²SCAN misplaces.", "The remaining notes are on the crystal's structure and ground state.", "The magnetic order is undecided, since the lowest states are too close to rank with confidence. The spins lie 7.8 Å or more apart and hardly couple, so they would be paramagnetic at all but the lowest temperatures.", "Beside the open 4f shell of trivalent Ce, the gap in r²SCAN+rVV10 usually opens at the 4f levels, and one of this size was typically a third of HSE06's in our tests."], "on_the_method": {"known_error": "We have no test on magnets or on bands as narrow as its electrons' and holes', whose masses depend strongly on the functional, and whose real carriers often hop as small polarons."}}, "run_times": {"this_property": ["r²SCAN+rVV10 single point with band energies, 5 runs (12 atoms, 108 k-points, spin-polarised): from 1.7 min (bands at 46 k-points) to 4.2 min (bands at 320 k-points) on 16 vCPUs (Intel Xeon), summing to 16 min.", "BoltzTraP2, band interpolation and Boltzmann transport (12 atoms, 8 bands, 442 irreducible k-points): 5 s on 4 vCPUs (AMD EPYC).", "Together these used 4.3 vCPU-hours."]}}